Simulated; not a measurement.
{"formula": "Ca3GaN", "space_group": "Pm-3m", "property": "electric field gradients and quadrupole couplings", "method": {"name": "r²SCAN", "program": "dft", "known_error": "In our tests on 74 crystals, 83 quadrupole couplings of various elements lay typically 10% from the measured ones, and within 25% four times in five, though small ones can be far off."}, "notes": ["The gradients are for atoms at rest. Vzz is the tensor's principal value of largest size. A coupling is the size of eQVzz/h, for the isotope's tabulated quadrupole moment Q (Stone, IAEA, INDC(NDS)-0833, 2021)."], "values": {"sites": {"Ca": {"Vzz_1e21_V_per_m2": -9.01, "asymmetry": 0.0, "Vzz_axis": "along ⟨100⟩ (towards a neighbouring N)", "isotope": "43Ca", "quadrupole_coupling_size_MHz": 8.89, "highest_NQR_line_MHz": 1.91}, "Ga": {"Vzz_1e21_V_per_m2": 0.0}, "N": {"Vzz_1e21_V_per_m2": 0.0}}}, "structure": {"cell": {"a": 4.852}, "sites": [["Ca", "3c", 0, 0.5, 0.5], ["Ga", "1a", 0, 0, 0], ["N", "1b", 0.5, 0.5, 0.5]], "relaxed_in": "r²SCAN", "starting_structure": "a calculated one from the Alexandria database"}, "ground_state": {"method": "r²SCAN", "program": "dft", "energy_above_hull_meV_per_atom": 49, "magnetic_order": "none"}, "notes_on_the_results": {"notes": ["Among the atoms of Ca, Vzz lies along 3 different directions."]}, "run_times": {"this_property": ["r²SCAN single point with electric field gradients, 2 runs (5 atoms): 7 s (13×13×13 k-mesh) and 10 s (3,456 k-points) on 4 vCPUs (AMD EPYC)."]}}